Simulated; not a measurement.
{"formula": "BaCu3InS4", "space_group": "Ama2", "property": "electronic permittivity and Born charges", "method": {"name": "HSE06 perturbation theory, with the ions held, on the structure from r²SCAN", "program": "dft", "known_error": "In our tests of HSE06 on 19 crystals without moments, the electronic permittivity was typically 2% from the measured one, and at worst 35% too low."}, "notes": ["Those differ slightly, which adds to the error of any difference between the runs, and can by itself fail a check.", "The indices and the reflectance, at normal incidence, hold well below the gap and above the vibrations, and the polarisability is by Clausius and Mossotti's relation. A single permittivity is a mean over directions, and the single index and the reflectance follow from the mean electronic permittivity. The principal indices are listed lowest first, and the birefringence is their spread.", "Tensors have x along a and y in the plane of a and b, and a Born tensor is that of the atom at its site's listed position, with a row for each direction of the field. An element's sites are numbered in the structure's order.", "The structure's stability wasn't tested in HSE06.", "The remaining notes are on the crystal's structure and ground state.", "r²SCAN puts Cu's and Ag's filled d levels too high, so such a compound's gap is typically 0.6 to 1.1 eV too narrow, and can close."], "caution": "Some of these results are doubtful; see the notes after them.", "structure": {"cell": {"a": 10.557, "b": 10.763, "c": 6.684}, "sites": [["Ba", "4a", 0, 0, 0], ["Cu", "4b", 0.25, 0.1126, 0.2976], ["Cu", "8c", 0.1234, 0.2136, 0.5879], ["In", "4b", 0.25, 0.3653, 0.0888], ["S", "4b", 0.25, 0.0754, 0.7508], ["S", "4b", 0.25, 0.4056, 0.7296], ["S", "8c", 0.0738, 0.248, 0.2547]], "relaxed_in": "r²SCAN", "starting_structure": "a calculated one from the Open Quantum Materials Database"}, "values": {"electronic_permittivity": 6.21, "refractive_index": 2.49, "principal_refractive_indices": [2.487, 2.494, 2.498], "birefringence": 0.01, "reflectance_below_the_gap": 0.183, "electronic_polarisability_Å3_per_formula_unit": 28.8, "electronic_permittivity_tensor": [[6.19, 0, 0], [0, 6.24, 0], [0, 0, 6.22]], "born_charges_e": [{"site": "Ba", "mean": 2.81, "tensor": [[2.96, -0.07, 0], [0.03, 3.01, 0], [0, 0, 2.48]]}, {"site": "Cu1", "mean": 0.88, "tensor": [[0.84, 0, 0], [0, 1.06, -0.14], [0, -0.08, 0.74]]}, {"site": "Cu2", "mean": 0.85, "tensor": [[1.05, 0.01, -0.05], [0.01, 0.65, 0.05], [0.04, 0.13, 0.86]]}, {"site": "In", "mean": 2.81, "tensor": [[2.23, 0, 0], [0, 3.22, -0.01], [0, -0.47, 2.99]]}, {"site": "S1", "mean": -2.07, "tensor": [[-1.77, 0, 0], [0, -2.4, -0.09], [0, 0.01, -2.05]]}, {"site": "S2", "mean": -2.08, "tensor": [[-1.84, 0, 0], [0, -2.0, -0.15], [0, 0.05, -2.41]]}, {"site": "S3", "mean": -2.03, "tensor": [[-2.26, -0.06, 0.08], [-0.25, -2.1, -0.07], [0.01, 0.07, -1.73]]}]}, "ground_state": {"method": "r²SCAN", "program": "dft", "energy_above_hull_meV_per_atom": 12, "magnetic_order": "none"}, "notes_on_the_results": {"notes": ["The field's first k-mesh was too coarse, so HSE06's response is from a finer one.", "Where the gap without exact exchange is narrow or closed, as it is here, HSE06's electronic permittivity can be far off."]}, "run_times": {"this_property": ["HSE06 single point (18 atoms, 24 k-points): 53 s on 16 vCPUs (AMD EPYC).", "HSE06 DFPT permittivity and Born charges with their ground state (18 atoms, 24 k-points): 36 min on 32 vCPUs (AMD EPYC).", "r²SCAN DFPT permittivity and Born charges with their ground state (18 atoms, 24 k-points): 2.6 min on 16 vCPUs (AMD EPYC).", "r²SCAN DFPT permittivity and Born charges with their ground state (18 atoms, 75 k-points, further k-points of its own for the field's response): 2.3 min on 16 vCPUs (AMD EPYC).", "HSE06 DFPT permittivity and Born charges with their ground state (18 atoms, 108 k-points, further k-points of its own for the field's response): 6.4 min on 32 vCPUs (AMD EPYC).", "Together these used 24 vCPU-hours."]}}